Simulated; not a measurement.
{"formula": "AgAs2O6", "space_group": "C2/m", "property": "refractive index and optical absorption", "method": {"name": "r²SCAN by independent particles, moved to HSE06's gap, without excitons, local fields, phonons or spin–orbit coupling", "program": "dft", "known_error": "We have no test on magnets, and in our tests on 54 other crystals with direct gaps over 1.2 eV, it missed the refractive index measured below the gap by 3% on average."}, "notes": ["The onsets share the error of HSE06's gap. We have no test on such magnets, and in our tests on 44 magnetic insulators of 3d metals HSE06 missed the measured gap by 0.7 eV on average.", "The remaining notes are on the crystal's structure and ground state.", "r²SCAN can choose the wrong magnetic order, or give one to a crystal that really has none."], "caution": "Some of these results are doubtful; see the notes after them.", "structure": {"cell": {"a": 4.834, "b": 8.463, "c": 4.86, "beta": 95.47}, "sites": [["Ag", "2a", 0, 0, 0], ["As", "4h", 0, 0.3299, 0.5], ["O", "4i", 0.3567, 0, 0.2917], ["O", "8j", 0.2088, 0.1877, 0.7113]], "relaxed_in": "r²SCAN", "starting_structure": "a calculated one, made by putting other elements into a structure from the Materials Project or the Crystallography Open Database and relaxing it with the learned potential PET-OMat"}, "values": {"refractive_index_at_long_wavelengths": 2.47, "electronic_permittivity": 6.23, "refractive_index_at_589_nm": 3.86, "refractive_index_at_589_nm_by_polarisation": {"along b": 2.93, "at 37° from a": 3.22, "at 43° from c": 5.41}, "birefringence_at_long_wavelengths": 0.814, "birefringence_at_589_nm": 2.481, "abbe_number": null, "onset_of_direct_absorption_at_1_per_μm_eV": 2.0, "onset_above_band_gap_eV": 0.44, "onset_of_direct_absorption_at_10_per_μm_eV": 2.17, "direct_absorption_at_589_nm_per_μm": 5.0, "efficiency_of_an_ideal_solar_cell_0.5_μm_thick_by_direct_absorption_percent": 17.2}, "ground_state": {"method": "r²SCAN", "program": "dft", "energy_above_hull_meV_per_atom": 7, "magnetic_order": "antiferromagnetic", "kind_of_order_is_decided_in_this_method": false}, "notes_on_the_results": {"notes": ["Every transition is moved up by 1.40 eV, which makes the least direct gap 1.93 eV, as in HSE06. The band gap in HSE06 is 1.56 eV, and without phonons nothing is absorbed between the two.", "The transition across r²SCAN's least direct gap is forbidden or nearly so: its Kane energy 2|p|²/m is under 0.01 eV. No transition at that point up to 3.0 eV higher has a mean Kane energy of 1 eV.", "Some polarisation reaches 1 per μm at 1.98 eV, and at 2.17 eV all of them do, a spread of 0.19 eV. The first polarisation lies at 34° from c and the last at 24° from a, 75° apart.", "Up to 9 eV, the mean ε₂, smoothed, has peaks of 21 at 2.3 eV, 2.4 at 3.2 eV, 2.8 at 3.9 eV and 1.9 at 7.2 eV.", "Light of 589 nm lies above the direct gap, so the index there is the real part of a complex one, which we haven't tested and which can change fast with the wavelength. The mean index doesn't rise from 656 nm to 486, where it is 3.16 and 1.11, so it has no Abbe number.", "The mean indices, the absorption, its onsets and the efficiency are from n and k averaged over the three principal polarisations, whose permittivities are the eigenvalues of the complex tensor. The electronic permittivity is the mean of those eigenvalues in the static limit, and so needn't be the mean index squared. At 589 nm the three polarisations have indices of 2.93, 3.23 and 5.41, and coefficients 4πk/λ of 7.8, 6.3 and 0.98 per μm. The onsets that are given for single polarisations are for linear ones, which needn't be these. Where the polarisations differ much, a real film or powder can be far from their mean, depending on its grains' size and orientation.", "Sunlight (AM1.5G) offers 26.8 mA/cm² above the band gap of 1.56 eV, of which a film 500 nm thick on a mirror, with no reflection at its front, absorbs 14.9 by direct transitions. With only the radiative loss of a perfect absorber with that gap, a film's efficiency would be 17.2%. With so indirect a gap a real film also absorbs with a phonon's help, as silicon does, and could be far more efficient. That is as uncertain as the absorption near the edge.", "The shift exceeds the gap that it corrects, so the strength of the absorption near the edge is uncertain. Where that absorption is strong, the index is uncertain too, even at long wavelengths. In a magnet one shift for all transitions is crude, and those within an ion's own shell, which colour many such crystals, are missing.", "The remaining notes are on the crystal's structure and ground state.", "The crystal's relaxation began in space group P-31m with 9 atoms in the primitive cell, and didn't keep that symmetry.", "The crystal lies 7 meV per atom above another structure of this formula, one from our own calculations in space group C2/c.", "The magnetic order is undecided, since the states that were compared may fill their orbitals differently.", "Against the structure on which the magnetic orders were first compared, the lowest one's relaxation strains the crystal by up to 5.0% and shifts atoms by up to 0.10 Å.", "Without a U, the gap in r²SCAN of a compound with moments on an open d shell can be several times too narrow."]}, "run_times": {"this_property": ["HSE06 single point with band energies (18 atoms, 36 k-points, bands at 9 k-points, spin-polarised): 50 s on 16 vCPUs (AMD EPYC).", "r²SCAN single point with independent-particle optics, 2 runs (18 atoms, 500 k-points, spin-polarised): 32 s (1 k-point for the optics, 23 empty bands) and 18 min (47 empty bands) on 16 vCPUs (AMD EPYC).", "Together these used 5.1 vCPU-hours."]}}